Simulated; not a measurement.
{"material": "HfO2 with N on 3.12% of the anion sites and compensating vacancies on 1.56% of the O sites, as a (111) film at 0% biaxial strain", "series": ["Fluorite oxides with 2 N on anion sites and 1 anion vacancy, in a cell of 32 formula units, as a (111) film at 0% strain: the host changes", "HfO2 with 2 N on anion sites and 1 anion vacancy, in a cell of 32 formula units, as a (111) film: the strain changes"], "method": "Plane-wave PAW DFT in our DFT code, with static nuclei, in a neutral periodic cell of 32 formula units, Hf32O61N2. Structures were searched with the learned potential PET-MAD, which also proposed the steps, and relaxed on r²SCAN+rVV10's forces at the k-point (¼, ¼, ¼). Values in r²SCAN, PBEsol and LDA are each relaxed again in that functional, on its own lattice, and HSE06's are single points on the r²SCAN+rVV10 structures. Energies, gaps and charges are taken on four k-points that include Γ, after a search for lower electronic states, which also tries spin in the main method, and in the others if the gap is narrow. A gap is between the last filled and the first empty level there, a defect's included. The smooth cutoff is centred at 570 eV, or 510 eV in HSE06. The film is a bulk cell with no surfaces, whose plane is held at this strain from the same composition's stress-free polar phase (positive is tensile). It can stretch and shear out of that plane. The polar phase's long axis is a, its polar and spacer layers alternate along b, and its polar axis is c. Space groups are those of the pure oxides. The starting state was tested for a plateau by relaxing its atoms further, towards 0.001 eV/Å, and then its cell if they moved, and any fall of over 0.5 meV per formula unit was kept. The reversed states and any minimum on a route weren't tested so. Coordinations are Hoppe's effective ones, with their weighted bond lengths. The dopants' and vacancies' sites aren't searched again in the reversed state, so it can differ in energy. Uniform reversal is a climbing elastic band on which the rows of anions along c are held in step, as is the ions' net shift along a and b. The atoms are otherwise free. A barrier is its top over the starting state. That top wasn't tested for a second unstable direction, so a lower way may lie beside it. The polarisation is half the charge that a reversal moves along c, by Berry phases. Those phases, and the images' and the reversed state's energies, are at (¼, ¼, ¼). The steepest slope is the field along c at which the band's own path would run downhill throughout. Nothing is relaxed in a field, so it only estimates the intrinsic coercive field. Real films switch by nuclei and moving walls, at lower fields. The free path holds no atoms, and its barrier depends on the cell's size. It was searched with PET-MAD, on which its way between the saddles rests. The other methods have only the saddle that is highest in the main one.", "known_errors": ["The checks against measurements give mean differences, for r²SCAN+rVV10 unless another method is named. Our marks were set beforehand. A value's is in brackets, and changes between compositions or stresses have to be within 50% of their size, with 80% going the right way.", "The polarisation by the tetragonal route, against spontaneous ones inferred from Y-doped HfO2 films: 12% off on 3 values (mark 20%). This met our marks.", "That polarisation, against √3 times the remanent one of (111) HfO2 films with Ce, Y or Zr: 2.1 times as large on 5 values (mark 20%); the changes are 46% off; 2 of 2 go the right way. This missed our marks. A remanent value counts only the part of a film that is polar and switches.", "The steepest slope of a uniform reversal's energy against its polarisation, on the route where it's least, against the coercive fields along c of (111) HfO2 films with Ce, Y or Zr: 7.7 times as large on 5 values (mark 50%). This missed our marks. Films switch by nuclei and moving walls.", "Barriers have no measured values. Other dopants weren't checked, nor the effects of vacancies or strain.", "VASP's r²SCAN+rVV10 differs by 4% on 22 barriers (of 74 meV per formula unit on average).", "In undoped crystals, on 24 barriers (of 106 meV per formula unit on average), the differences from the RPA are 5% for r²SCAN+rVV10, 7% for r²SCAN, 5% for PBEsol, 9% for LDA and 12% for HSE06.", "The free path is searched twice, the second time harder, and the lower sound one is kept. ", "Our DFT code warns that the Berry phases' mesh is coarse, but 2×2×4 k-points changed 15 polarisations by 0.3% at most.", "Another quasi-random arrangement of the dopants changed 48 uniform barriers by 11% on average, and 37 meV per formula unit at most."], "starting_state": {"r²SCAN+rVV10": {"a_b_c_A": [5.237, 5.02, 5.061], "angles_deg": [90.0, 89.9, 89.9], "volume_per_cation_site_A3": 33.26, "by_element": {"Hf": {"coordination": 6.7, "bond_A": 2.132, "bader_charge_e": 2.71}, "O": {"coordination": 3.4, "bond_A": 2.131, "bader_charge_e": -1.37}, "N": {"coordination": 3.8, "bond_A": 2.12, "bader_charge_e": -1.74}}, "mean_anion_shifts_from_fluorite_A": {"tetragonal_along_a": 0.339, "polar_along_c": 0.273, "antipolar_along_c": 0.272}, "mean_stress_in_the_plane_GPa": 0.5}, "gap_eV": {"r²SCAN+rVV10": 3.8, "HSE06": 4.79}}, "uniform_reversal": {"by the tetragonal structure": {"motion": "The threefold oxygens go back through their fluorite sites, and the same layers end polar.", "barrier_meV_per_formula_unit": {"r²SCAN+rVV10": 70.9, "r²SCAN": 72.2, "PBEsol": 67.2, "LDA": 63.9, "HSE06": 67.7}, "polarisation_uC_per_cm2": {"r²SCAN+rVV10": 50.0, "r²SCAN": 48.4, "PBEsol": 50.5, "LDA": 52.6}, "steepest_slope_as_a_field_there_and_back_MV_per_cm": {"r²SCAN+rVV10": [17.1, 14.1], "r²SCAN": [17.0, 14.2], "PBEsol": [17.0, 13.3], "LDA": [16.4, 13.2]}, "reversed_state's_energy_meV_per_formula_unit": {"r²SCAN+rVV10": 15.0, "r²SCAN": 14.0, "PBEsol": 13.5, "LDA": 14.7}, "r²SCAN+rVV10": {"band": "It began as a straight one by the undistorted tetragonal structure, since a band by way of the relaxed tetragonal minimum was higher.", "polarisation_normal_to_the_film_uC_per_cm2": 29.1, "anions'_mean_travel_against_the_cations_A": 0.539, "effective_charge_of_an_anion_over_that_travel_e": -1.96, "images": {"charge_switched_uC_per_cm2": [0.0, 5.9, 12.0, 18.7, 26.3, 34.3, 46.9, 58.8, 67.6, 79.2, 87.4, 93.9, 99.9], "energy_meV_per_formula_unit": [0.0, 8.0, 27.9, 50.6, 66.7, 71.0, 67.4, 68.3, 70.3, 61.2, 41.0, 22.8, 15.0], "largest_force_left_eV_per_A": 0.04}}, "top": {"r²SCAN+rVV10": {"a_b_c_A": [5.188, 5.052, 5.059], "angles_deg": [89.7, 90.5, 90.1], "volume_per_cation_site_A3": 33.15, "by_element": {"Hf": {"coordination": 6.4, "bond_A": 2.133, "bader_charge_e": 2.72}, "O": {"coordination": 3.3, "bond_A": 2.134, "bader_charge_e": -1.37}, "N": {"coordination": 3.8, "bond_A": 2.126, "bader_charge_e": -1.76}}, "mean_anion_shifts_from_fluorite_A": {"tetragonal_along_a": 0.267, "polar_along_c": 0.08, "antipolar_along_c": 0.053}, "mean_stress_in_the_plane_GPa": 0.6}, "gap_eV": {"r²SCAN+rVV10": 4.12, "HSE06": 5.1}}}, "with the layers changing roles": {"motion": "The spacer layers turn polar as the polar ones turn into spacers. Halfway is the Pbcn structure, or the tetragonal one where the antipolar shift vanishes.", "barrier_meV_per_formula_unit": {"r²SCAN+rVV10": 110.3, "r²SCAN": 88.0, "PBEsol": 104.6, "HSE06": 81.7}, "another_way": "In r²SCAN+rVV10 this band keeps an antipolar shift halfway, as the Pbcn structure does. A second band to the same state, begun by the tetragonal structure, has a barrier of 80.5 meV per formula unit. So this route's other values aren't for the lowest way to that state.", "polarisation_uC_per_cm2": {"r²SCAN+rVV10": 51.7, "r²SCAN": 49.8, "PBEsol": 52.1, "LDA": 54.4}, "steepest_slope_as_a_field_there_and_back_MV_per_cm": {"r²SCAN+rVV10": [17.1, 14.4], "r²SCAN": [14.9, 13.4], "PBEsol": [16.4, 14.5]}, "reversed_state's_energy_meV_per_formula_unit": {"r²SCAN+rVV10": 32.2, "r²SCAN": 32.1, "PBEsol": 33.6, "LDA": 35.2}, "no_field": "In LDA the band takes another way, or is too irregular for one.", "antipolar_shift_near_halfway_A": {"r²SCAN+rVV10": 0.25, "r²SCAN": 0.28, "PBEsol": 0.24, "LDA": 0.01}, "r²SCAN+rVV10": {"polarisation_normal_to_the_film_uC_per_cm2": 30.1, "anions'_mean_travel_against_the_cations_A": 0.552, "effective_charge_of_an_anion_over_that_travel_e": -1.98, "images": {"charge_switched_uC_per_cm2": [0.0, 8.5, 17.9, 26.8, 34.5, 41.8, 48.7, 56.6, 65.4, 75.9, 86.3, 95.5, 103.4], "energy_meV_per_formula_unit": [0.0, 14.4, 46.7, 74.8, 92.4, 102.6, 108.2, 110.7, 106.1, 91.4, 69.8, 43.2, 32.2], "largest_force_left_eV_per_A": 0.04}}, "top": {"r²SCAN+rVV10": {"a_b_c_A": [5.412, 4.991, 5.143], "angles_deg": [89.4, 87.1, 88.2], "volume_per_cation_site_A3": 34.67, "by_element": {"Hf": {"coordination": 5.8, "bond_A": 2.093, "bader_charge_e": 2.72}, "O": {"coordination": 3.0, "bond_A": 2.096, "bader_charge_e": -1.37}, "N": {"coordination": 3.3, "bond_A": 2.094, "bader_charge_e": -1.74}}, "mean_anion_shifts_from_fluorite_A": {"tetragonal_along_a": 0.414, "polar_along_c": -0.034, "antipolar_along_c": 0.248}, "mean_stress_in_the_plane_GPa": -0.4}, "gap_eV": {"r²SCAN+rVV10": 3.7, "HSE06": 4.61}}}, "across the cation planes": {"motion": "The threefold oxygens go on through a plane of cations, by the Pbcm structure. That moves charge the opposite way to the other two routes.", "barrier_meV_per_formula_unit": {"r²SCAN+rVV10": 184.7, "r²SCAN": 194.6, "PBEsol": 181.8, "LDA": 181.6, "HSE06": 208.6}, "polarisation_uC_per_cm2": {"r²SCAN+rVV10": 67.5, "r²SCAN": 68.6, "PBEsol": 67.2, "LDA": 67.1}, "steepest_slope_as_a_field_there_and_back_MV_per_cm": {"r²SCAN+rVV10": [20.0, 19.0], "r²SCAN": [20.5, 19.5], "PBEsol": [20.4, 19.6], "LDA": [22.0, 21.4]}, "reversed_state's_energy_meV_per_formula_unit": {"r²SCAN+rVV10": 22.0, "r²SCAN": 21.5, "PBEsol": 20.0, "LDA": 20.8}, "r²SCAN+rVV10": {"polarisation_normal_to_the_film_uC_per_cm2": 39.4, "anions'_mean_travel_against_the_cations_A": 0.7, "effective_charge_of_an_anion_over_that_travel_e": -2.04, "images": {"charge_switched_uC_per_cm2": [0.0, 7.5, 18.3, 32.9, 50.5, 70.6, 87.4, 102.6, 116.2, 127.3, 135.1], "energy_meV_per_formula_unit": [0.0, 11.1, 48.1, 108.2, 163.8, 184.7, 168.2, 122.0, 68.7, 32.9, 22.0], "largest_force_left_eV_per_A": 0.06}}, "top": {"r²SCAN+rVV10": {"a_b_c_A": [5.25, 4.977, 5.023], "angles_deg": [90.9, 90.2, 90.2], "volume_per_cation_site_A3": 32.81, "by_element": {"Hf": {"coordination": 6.1, "bond_A": 2.116, "bader_charge_e": 2.7}, "O": {"coordination": 3.1, "bond_A": 2.106, "bader_charge_e": -1.36}, "N": {"coordination": 3.9, "bond_A": 2.098, "bader_charge_e": -1.71}}, "mean_anion_shifts_from_fluorite_A": {"tetragonal_along_a": 0.361, "polar_along_c": 0.634, "antipolar_along_c": 0.633}, "mean_stress_in_the_plane_GPa": 1.8}, "gap_eV": {"r²SCAN+rVV10": 3.15, "HSE06": 4.15}}}}, "easiest_uniform_route": {"r²SCAN+rVV10": "by the tetragonal structure", "r²SCAN": "by the tetragonal structure", "PBEsol": "by the tetragonal structure", "HSE06": "by the tetragonal structure", "note": "r²SCAN+rVV10 counts the second band with the layers changing roles. The other methods have only the first bands."}, "lowest_free_path_found": {"search": "PET-MAD relaxed 14 paths, towards 3 reversed states. The one that was kept, by its r²SCAN+rVV10 top, began as the route across the cation planes, taken by single rows of oxygen. It has 8 high summits in PET-MAD, of which r²SCAN+rVV10 refined 1. No path began from the second, lower band with the layers changing roles, which might have led to a lower one.", "barrier_meV_per_formula_unit": {"r²SCAN+rVV10": 54.2, "r²SCAN": 57.2, "PBEsol": 52.4, "LDA": 53.3, "HSE06": 60.3}, "PET-MAD": {"deepest_well_on_the_way_under_both_polar_states_meV_per_formula_unit": 12}, "r²SCAN+rVV10": {"barrier_eV_per_cell": 1.73, "barrier_over_the_lowest_uniform_one": 0.76, "rows_of_oxygen_at_the_top": {"under a fifth of the way": 5, "on their way": 3, "over four fifths of the way": 0}}, "top": {"r²SCAN+rVV10": {"a_b_c_A": [5.226, 5.007, 5.074], "angles_deg": [90.0, 89.9, 90.2], "volume_per_cation_site_A3": 33.19, "by_element": {"Hf": {"coordination": 6.6, "bond_A": 2.132, "bader_charge_e": 2.71}, "O": {"coordination": 3.4, "bond_A": 2.13, "bader_charge_e": -1.36}, "N": {"coordination": 3.9, "bond_A": 2.102, "bader_charge_e": -1.74}}, "mean_anion_shifts_from_fluorite_A": {"tetragonal_along_a": 0.338, "polar_along_c": 0.428, "antipolar_along_c": 0.43}, "mean_stress_in_the_plane_GPa": 1.6}, "gap_eV": {"r²SCAN+rVV10": 3.84, "HSE06": 4.85}}}, "changes": {"from": "HfO2 with N on 3.12% of the anion sites and compensating vacancies on 1.56% of the O sites, stress-free", "the barrier to uniform reversal by the tetragonal structure, in meV per formula unit": {"r²SCAN+rVV10": 0.0, "r²SCAN": 0.4, "PBEsol": 0.4, "LDA": 0.0, "HSE06": 0.9, "methods_agree_on_the_sign": "too close to tell"}, "the barrier to uniform reversal with the layers changing roles, in meV per formula unit": {"r²SCAN+rVV10": -3.6, "r²SCAN": 0.5, "PBEsol": -6.8, "HSE06": 5.2, "methods_agree_on_the_sign": "no among these, but there is no value in LDA", "note": "The other case's record lists a doubt on this."}, "the barrier to uniform reversal across the cation planes, in meV per formula unit": {"r²SCAN+rVV10": 4.2, "r²SCAN": 3.5, "PBEsol": 4.6, "LDA": 5.1, "HSE06": 2.0, "methods_agree_on_the_sign": "too close to tell"}, "the barrier on the lowest free path found, in meV per formula unit": {"r²SCAN+rVV10": 1.1, "r²SCAN": 0.6, "PBEsol": 0.7, "LDA": 1.4, "HSE06": -1.1, "methods_agree_on_the_sign": "too close to tell"}, "the polarisation that reverses by the tetragonal structure, in μC/cm²": {"r²SCAN+rVV10": 0.0, "r²SCAN": 0.0, "PBEsol": 0.0, "LDA": 0.0, "methods_agree_on_the_sign": "too close to tell"}, "the polarisation that reverses across the cation planes, in μC/cm²": {"r²SCAN+rVV10": -0.1, "r²SCAN": 0.0, "PBEsol": 0.0, "LDA": -0.1, "methods_agree_on_the_sign": "too close to tell"}}, "r²SCAN+rVV10_structure_at_the_top_by_the_tetragonal_structure": {"cell_A": [[10.375, 0.064, -0.007], [-0.079, 10.104, -0.007], [-0.079, 0.064, 10.118]], "fractional_positions": {"Hf": "0.0066 0.0023 0.0087; 0.0051 0.0036 0.5144; 0.9937 0.2507 0.2652; 0.9964 0.2483 0.7596; 0.0048 0.5039 0.0103; 0.0061 0.5068 0.5147; 0.9965 0.7529 0.2647; 0.9960 0.7518 0.7637; 0.2472 0.0040 0.2620; 0.2480 0.0004 0.7608; 0.2569 0.2496 0.0135; 0.2552 0.2439 0.5072; 0.2467 0.4983 0.2608; 0.2472 0.4974 0.7604; 0.2499 0.7508 0.0168; 0.2588 0.7442 0.5063; 0.5019 0.0020 0.0115; 0.5034 0.9990 0.5087; 0.4842 0.2331 0.2809; 0.4922 0.2448 0.7621; 0.4941 0.5164 0.0040; 0.5061 0.5026 0.5120; 0.5001 0.7413 0.2578; 0.4932 0.7516 0.7594; 0.7471 0.0037 0.2628; 0.7444 0.9973 0.7642; 0.7607 0.2415 0.0087; 0.7518 0.2484 0.5104; 0.7560 0.5095 0.2696; 0.7448 0.4976 0.7685; 0.7486 0.7384 0.0197; 0.7527 0.7502 0.5167", "O": "0.1480 0.1316 0.1401; 0.1012 0.1297 0.3894; 0.1485 0.1326 0.6408; 0.1040 0.1356 0.8911; 0.0966 0.3806 0.1482; 0.1524 0.3798 0.3968; 0.0918 0.3878 0.6535; 0.1569 0.3883 0.9038; 0.1457 0.6274 0.1404; 0.1068 0.6294 0.3893; 0.1510 0.6317 0.6397; 0.1008 0.6342 0.8917; 0.0942 0.8802 0.1471; 0.1576 0.8817 0.4004; 0.0933 0.8879 0.6549; 0.1558 0.8882 0.9024; 0.3952 0.1209 0.1365; 0.4004 0.1091 0.6482; 0.3519 0.1218 0.8920; 0.3673 0.3731 0.1493; 0.4008 0.3678 0.4055; 0.3410 0.3586 0.6530; 0.4041 0.3687 0.8962; 0.3873 0.6267 0.1349; 0.3565 0.6137 0.3855; 0.4004 0.6149 0.6384; 0.3505 0.6225 0.8891; 0.3456 0.8696 0.1506; 0.4128 0.8527 0.4057; 0.3413 0.8610 0.6510; 0.4043 0.8695 0.8979; 0.6436 0.1488 0.1447; 0.6101 0.1237 0.3924; 0.6492 0.1284 0.6393; 0.6050 0.1289 0.8893; 0.6460 0.3741 0.3777; 0.5938 0.3795 0.6501; 0.6522 0.3873 0.9224; 0.6079 0.6310 0.3968; 0.6516 0.6254 0.6408; 0.5997 0.6310 0.8818; 0.5936 0.8881 0.1530; 0.6598 0.8836 0.4005; 0.5971 0.8786 0.6492; 0.6547 0.8809 0.9035; 0.8980 0.1171 0.1400; 0.8536 0.1266 0.3885; 0.8979 0.1218 0.6379; 0.8563 0.1152 0.8881; 0.8331 0.3643 0.1523; 0.9029 0.3746 0.4002; 0.8402 0.3665 0.6505; 0.9050 0.3650 0.8989; 0.9001 0.6182 0.1429; 0.8580 0.6289 0.3929; 0.8999 0.6200 0.6429; 0.8499 0.6163 0.8938; 0.8397 0.8613 0.1546; 0.9073 0.8742 0.3991; 0.8457 0.8684 0.6513; 0.9058 0.8649 0.9022", "N": "0.3596 0.1158 0.3910; 0.6367 0.6064 0.1388"}}, "notes_on_the_results": {"doubts": ["In LDA the band with the layers changing roles settled on another way than in r²SCAN+rVV10, so its top (77.2 meV per formula unit) isn't counted as this route's barrier."]}, "run_times": ["tighter r²SCAN+rVV10 relaxations of the phases in our DFT code, 6 runs (95 atoms): 67 to 257 s each on 8 vCPUs (AMD EPYC 9755, Intel Xeon).", "one route's r²SCAN+rVV10 relaxations and elastic bands in our DFT code, with starts and steps from PET-MAD, 5 runs (95 atoms): 702 to 1,249 s each on 8 vCPUs (AMD EPYC 9755).", "a search for paths with PET-MAD, and its r²SCAN+rVV10 saddles in our DFT code, 2 runs (95 atoms): 958 to 2,001 s each on 16 vCPUs (AMD EPYC 9755, Intel Xeon 6975P-C).", "r²SCAN+rVV10 single points in our DFT code, with a search for lower electronic states and Bader charges (95 atoms): 2,652 s on 8 vCPUs (AMD EPYC 9755).", "the phases, bands and saddle relaxed again in r²SCAN, in our DFT code, with steps from PET-MAD (95 atoms): 2,602 s on 8 vCPUs (AMD EPYC 9755).", "tighter r²SCAN relaxations of the phases in our DFT code (95 atoms): 455 s on 8 vCPUs (AMD EPYC 9755).", "r²SCAN single points in our DFT code, with a search for lower electronic states (95 atoms): 1,109 s on 8 vCPUs (AMD EPYC 9755).", "the phases, bands and saddle relaxed again in PBEsol, in our DFT code, with steps from PET-MAD (95 atoms): 1,777 s on 8 vCPUs (AMD EPYC 9755).", "tighter PBEsol relaxations of the phases in our DFT code (95 atoms): 325 s on 8 vCPUs (AMD EPYC 9755).", "PBEsol single points in our DFT code, with a search for lower electronic states (95 atoms): 294 s on 8 vCPUs (AMD EPYC 9755).", "the phases, bands and saddle relaxed again in LDA, in our DFT code, with steps from PET-MAD (95 atoms): 2,848 s on 8 vCPUs (AMD EPYC 9755).", "tighter LDA relaxations of the phases in our DFT code (95 atoms): 256 s on 8 vCPUs (AMD EPYC 9755).", "LDA single points in our DFT code, with a search for lower electronic states (95 atoms): 285 s on 8 vCPUs (AMD EPYC 9755).", "HSE06 single points in our DFT code, with a search for lower electronic states (95 atoms): 78 s on one H100.", "r²SCAN+rVV10 single points in our DFT code, with a search for lower electronic states and Berry phases (95 atoms): 3,082 s on 8 vCPUs (AMD EPYC 9755).", "r²SCAN single points in our DFT code, with a search for lower electronic states and Berry phases (95 atoms): 3,357 s on 8 vCPUs (AMD EPYC 9755).", "PBEsol single points in our DFT code, with a search for lower electronic states and Berry phases (95 atoms): 631 s on 8 vCPUs (AMD EPYC 9755).", "LDA single points in our DFT code, with a search for lower electronic states and Berry phases (95 atoms): 735 s on 8 vCPUs (AMD EPYC 9755).", "r²SCAN+rVV10 single points in our DFT code, with a search for lower electronic states (95 atoms): 326 s on 8 vCPUs (AMD EPYC 9755)."]}